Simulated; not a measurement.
{"formula": "C16H22La2O14P4", "space_group": "P-1", "property": "spin–orbit splittings at the band edges", "method": {"name": "r²SCAN with spin–orbit coupling", "program": "dft", "known_error": "In our tests on 11 semiconductors with no atom heavier than tellurium, r²SCAN's split-off energies were typically 5% under the measured ones (in Carrier and Wei, arXiv:cond-mat/0403409), while its gaps are usually too narrow, and its spin splittings have had only one test against measurement (Sakano et al., arXiv:1205.3005)."}, "notes": ["The bands, and so the gap, were made self-consistent with spin–orbit coupling, with no atom moved.", "The crystal has an inversion, which with time reversal keeps every level twofold, so no band's spins are split.", "Coordinates of k are in the reciprocal axes of the conventional cell.", "The remaining notes are on the crystal's structure and ground state.", "The gap in r²SCAN+rVV10 is typically 20 to 30% too narrow, by our tests."], "values": {"r²SCAN_gap_without_the_coupling_eV": 4.15, "r²SCAN_gap_with_the_coupling_eV": 4.15, "valence_top_at": "Γ", "conduction_bottom_at": "zone-boundary point k = (−0.5, 0.5, 0.5)", "valence_spin_splitting_meV": 0, "valence_spin_splitting_coefficient_α_eV_Å": 0, "conduction_spin_splitting_meV": 0, "conduction_spin_splitting_coefficient_α_eV_Å": 0}, "structure": {"cell": {"a": 5.675, "b": 9.578, "c": 11.739, "alpha": 104.57, "beta": 96.38, "gamma": 105.55}, "sites": [["La", "2i", 0.141, 0.3206, 0.4975], ["H", "2i", 0.0302, 0.4963, 0.1606], ["H", "2i", 0.0538, 0.2695, 0.8467], ["H", "2i", 0.0988, 0.3287, 0.1626], ["H", "2i", 0.199, 0.64, 0.0407], ["H", "2i", 0.2454, 0.1627, 0.7922], ["H", "2i", 0.2867, 0.8577, 0.04], ["H", "2i", 0.3283, 0.9816, 0.8809], ["H", "2i", 0.3696, 0.8783, 0.668], ["H", "2i", 0.3728, 0.7132, 0.6576], ["H", "2i", 0.4564, 0.8342, 0.3225], ["H", "2i", 0.4632, 0.6874, 0.8922], ["C", "2i", 0.0271, 0.0737, 0.9098], ["C", "2i", 0.0616, 0.1533, 0.8151], ["C", "2i", 0.1589, 0.9192, 0.0226], ["C", "2i", 0.1846, 0.9908, 0.9334], ["C", "2i", 0.1835, 0.4497, 0.1738], ["C", "2i", 0.3329, 0.5791, 0.0231], ["C", "2i", 0.3495, 0.4746, 0.0854], ["C", "2i", 0.4799, 0.6048, 0.9388], ["P", "2i", 0.1591, 0.9385, 0.3247], ["P", "2i", 0.325, 0.5327, 0.3303], ["O", "2i", 0.0793, 0.8532, 0.4128], ["O", "2i", 0.1056, 0.5256, 0.3975], ["O", "2i", 0.1892, 0.1058, 0.3609], ["O", "2i", 0.2626, 0.776, 0.6577], ["O", "2i", 0.422, 0.9223, 0.299], ["O", "2i", 0.4744, 0.436, 0.3726], ["O", "2i", 0.4958, 0.3076, 0.6445]], "relaxed_in": "r²SCAN+rVV10", "starting_structure": "a measured one from the Crystallography Open Database"}, "ground_state": {"method": "r²SCAN+rVV10", "program": "dft", "energy_above_hull_meV_per_atom": 94, "magnetic_order": "none"}, "notes_on_the_results": {"notes": ["Without the coupling, neither edge is a threefold level that lies clear of the other bands, so no split-off energy is given."]}, "run_times": {"this_property": ["r²SCAN single point, 2 runs (58 atoms): 12 s (24 k-points) and 27 s (84 k-points) on 16 vCPUs (AMD EPYC).", "r²SCAN single point with band energies, 3 runs (58 atoms, 24 k-points): from 16 s (bands at 15 k-points) to 48 s (bands at 107 k-points) on 16 vCPUs (AMD EPYC), summing to 87 s.", "r²SCAN+SOC single point with band energies (58 atoms, 24 k-points, with a search for the band edges over many further k-points): 41 s on 16 vCPUs (AMD EPYC).", "Together these used 45 vCPU-minutes."]}}